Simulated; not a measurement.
{"formula": "ZrRhZn", "space_group": "Cmcm", "property": "orbital make-up of the electronic states", "method": {"name": "r²SCAN, with Löwdin's projections of the states", "program": "our DFT code", "known_error": "In our tests on 61 crystals, our DFT code and VASP agreed within 0.05 eV on a centre and 1 point on a share nine times in ten, but another choice of orbitals often changes a share by 10 to 60% of itself, and typically moves a centre by 0.1 eV, or by 0.3 for an early metal's d and 0.7 for a metal's p."}, "notes": ["Our DFT code projects the states on free atoms' orbitals, made orthogonal by Löwdin's method, and our own script averages over energy, so counts and shares are approximate.", "A shell's centre is the mean energy of the middle 80% of its filled states, over all its element's atoms, and its marks are the means around their 10% and 90% points. Its count includes its share of the bonds, so a formally empty shell has one too.", "In our tests against measurement (in arXiv:1505.05245 and arXiv:2007.11150), r²SCAN put the d states of Zn and Cd 1.6 to 3.2 eV too high.", "Energies are from the Fermi level, and states are counted down to −12 eV, or −17 for Zr 4d and Zn 3d. A shell may have gaps between its marks, so its centre is a mean and needn't be a level. Weight in a distant band can pull a mark far out, and the centre too.", "Densities of states are of both spins, and are converged to about 5%, except beside narrow peaks and in dips. Those at the Fermi level are averaged over about 0.1 eV, so beside a steep edge they take in its tail.", "The rest of the states lies in shells that aren't named, such as most elements' outer s, or in no orbital, as between the atoms. Most metals' empty p shells aren't projected on, so their neighbours' counts and shares take in part of that weight."], "values": {"filled_shells": {"Zr 4d": {"electrons_per_atom": 3.1, "centre_eV": -2.35, "lower_mark_eV": -5.0, "upper_mark_eV": -0.4}, "Rh 4d": {"electrons_per_atom": 8.4, "centre_eV": -2.91, "lower_mark_eV": -4.3, "upper_mark_eV": -1.7}, "Zn 3d": {"electrons_per_atom": 9.9, "centre_eV": -7.44, "lower_mark_eV": -7.8, "upper_mark_eV": -7.0}}, "states_at_the_fermi_level_per_eV_per_atom": 0.47, "mean_states_per_eV_per_atom_in_ranges_from_the_fermi_level": {"−1.5 to 0 eV": 0.55, "−0.3 to 0 eV": 0.49, "0 to 0.3 eV": 0.49, "0 to 1.5 eV": 0.62}, "shares_at_the_fermi_level_percent": {"Zr 4d": 49, "Rh 4d": 19, "Zn 3d": 1, "the rest": 32}, "states_at_the_fermi_level_per_eV_per_atom_of_its_element": {"Zr 4d": 0.69, "Rh 4d": 0.27, "Zn 3d": 0.011}}, "structure": {"cell": {"a": 4.224, "b": 9.14, "c": 5.219}, "sites": [["Zr", "4c", 0, 0.2897, 0.25], ["Rh", "4c", 0, 0.5992, 0.25], ["Zn", "4a", 0, 0, 0]], "relaxed_in": "r²SCAN", "starting_structure": "a calculated one, made by putting other elements into a structure from the Materials Project or the Crystallography Open Database and relaxing it with the learned potential PET-OMat"}, "ground_state": {"method": "r²SCAN", "program": "our DFT code", "energy_above_hull_meV_per_atom": 0, "magnetic_order": "none"}, "notes_on_the_results": {"notes": ["Within 1.5 eV of the Fermi level the density of states, per eV and atom and averaged over about 0.1 eV, is highest (0.96) at the upper end of that range. Within 1.5 eV of the Fermi level it is lowest (0.39) at −0.75 eV."]}, "run_times": {"this_property": ["Our DFT code, r²SCAN single point with density of states (6 atoms, 567 k-points, 3,757-point k-mesh for the density of states): 22 s on 16 vCPUs (AMD EPYC)."]}}